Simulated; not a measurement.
{"formula": "ZnInGaO4", "space_group": "R3m", "property": "point defect", "of": {"defect": "F on O's site", "site": ["O", "3a", 0, 0, 0.3553]}, "method": {"name": "r²SCAN supercell at one k-point, searched from several starting structures in PBEsol, corrected for its size, and set against HSE06's band edges, with the energies of the states that are stable or nearly so from a larger supercell of 175 atoms", "program": "VASP 6.6.1, with our DFT code for the band edges and the permittivity, and pydefect 0.10.1 for the correction", "known_error": "Twenty donors' levels were 0.15 eV from measured ones on average, but the seven deeper than 0.1 eV were 0.4 off and the worst 1.4; formation energies were 0.5 eV off for Schottky and Frenkel pairs, nearly all in halides, and a like calculation of neutral oxygen vacancies was 0.8 eV off; those tests had no larger supercell."}, "notes": ["A DX centre isn't ruled out, since the search has missed that deep state of charge −1 in other such donors. Only the nearest neighbours are listed, so longer bonds may be left out. An element's sites are numbered in the order in which the structure lists them. HSE06 often makes so wide a gap too narrow, by a few tenths of an eV or, in the widest, by over 2 eV, so levels may lie further from one edge or both than is given, and one just inside the true gap may be missed. The edges' error also passes into the formation energies of charged states, and of those with a shallow or localised carrier.", "The remaining notes are on the crystal's structure and ground state.", "The gap of an oxide of Zn, Cd, In or tetravalent Sn in r²SCAN is often half the real one."], "structure": {"cell": {"a": 3.311, "c": 25.764}, "sites": [["Zn", "3a", 0, 0, 0], ["In", "3a", 0, 0, 0.2157], ["Ga", "3a", 0, 0, 0.4316], ["O", "3a", 0, 0, 0.0977], ["O", "3a", 0, 0, 0.3553], ["O", "3a", 0, 0, 0.5074], ["O", "3a", 0, 0, 0.9235]], "relaxed_in": "r²SCAN", "starting_structure": "a calculated one from the Materials Project"}, "values": {"host_band_gap_eV": 3.01, "stable_charges": [1, 0], "further_charges_may_be_stable": true, "transition_levels": [{"charges": "+1/0", "above_valence_band_eV": 2.98, "below_conduction_band_eV": 0.03, "kind": "shallow donor"}], "formation_energy_with_fermi_level_at_valence_band_top_eV": {"+1": -2.75, "0": 0.23}, "formation_energy_with_fermi_level_in_mid_gap_eV": -1.25, "growth_for_these_energies": {"favours_the_defect": "most", "chemical_potentials_from_elements_at_0_K_eV": {"F": -3.82, "O": -3.07}, "in_equilibrium_with": ["the phases into which the crystal would decompose, in its place", "solid ZnO from the Materials Project", "solid ZnGa₂O₄ from the Materials Project", "solid InO from Alexandria", "solid InOF from the Materials Project"]}}, "ground_state": {"method": "r²SCAN", "program": "our DFT code", "energy_above_hull_meV_per_atom": 22, "magnetic_order": "none"}, "notes_on_the_results": {"notes": ["Charges from +1 to −1 were calculated, in a supercell of 63 atoms whose images lie 9.9 Å apart. There, at one mean-value k-point, away from Γ, VASP relaxed 24 defect structures with PBEsol, and then, with r²SCAN, the best at each charge that the defect held. A relaxation stops, often at its first step in the second functional, once it is predicted to gain under 4 meV more in the first or 8 meV in the second, and that gain is counted. One that runs out of steps may have up to 50 meV left. The size correction (after Kumagai and Oba) uses a static permittivity of 9.4 to 13.0 by axis. Each of three sites of O had its own search through the charges. The numbers here are for the site O2, on which the defect costs least in r²SCAN, to within 0.05 eV, at a charge of +1. Of the four sites that O has, only three were calculated.", "Aligned by the mean electrostatic potential, HSE06's valence-band top lies 0.96 eV below r²SCAN's, and its conduction-band bottom 0.29 eV above r²SCAN's, whose gap is 1.76 eV with the supercell's settings. Unless it is said below, a deep level stays put while those edges move, so its depth changes by that edge's shift.", "With r²SCAN, VASP also relaxed the states that are stable or nearly so in a larger supercell, of 175 atoms whose images lie 12.8 Å apart, and corrected them likewise. That changed their energies by −0.02 eV at +1. The results include those changes, while the structures and any other state's energy are the first cell's. Counting from the valence-band top, the first cell alone gave (+1/0) shallow, about 0.029 eV from the conduction-band bottom by a hydrogen-like model.", "The level (+1/0) is shallow: no deeper state of its electron was found by a search that began in PBEsol, and a hydrogen-like model with a calculated band mass of 0.23 free-electron masses binds it by roughly 0.029 eV.", "At a charge of +1, it has 3 Zn at 2.13 to 2.16 Å and 1 Ga at 2.24 Å, where O had 1 Ga at 1.97 Å and 3 Zn at 1.99 Å.", "These energies put the crystal 22 meV per atom above its competing phases of other formulas, which is within the functional's error, so it is taken as level with them, which narrows the chemical potentials' range or fixes them.", "The levels on the other sites are only for information, and are from r²SCAN's energies in the first supercell, counted from HSE06's valence-band top. On O4 it costs 0.18 eV more in mid-gap, and has (+1/0) shallow, about 0.029 eV from the conduction-band bottom by a hydrogen-like model. On O1 it costs 0.80 eV more in mid-gap, and has (+1/0) shallow, about 0.029 eV from the conduction-band bottom by a hydrogen-like model.", "F₂ and O₂ are taken as no richer than at 1000 K and 1 bar, and all else is at 0 K. With the Fermi level less than 2.75 eV above the valence-band top its energy is below zero, so it would form until it had pushed the Fermi level back."]}, "run_times": {"this_property": ["Our DFT code, r²SCAN single point (7 atoms, 121 k-points): 4 s on 4 vCPUs (AMD EPYC).", "Our DFT code, HSE06 single point with band energies (7 atoms, 121 k-points, bands at 3 k-points): 31 s on 16 vCPUs (AMD EPYC).", "Our DFT code, r²SCAN single point with band energies (7 atoms, 432 k-points, bands at 4 k-points): 5 s on 4 vCPUs (AMD EPYC).", "Our DFT code, r²SCAN DFPT Γ-point phonons, permittivity and Born charges with their ground state (7 atoms, 256 k-points, 256-point k-mesh for the density and further k-points of its own for the field's response): 15 s on 16 vCPUs (AMD EPYC).", "pydefect, finite-size charge corrections, 22 runs: 1 to 3 s each on 4 vCPUs (AMD EPYC), summing to 45 s.", "Its runs, timed or not, include those on the perfect crystal, and any on an element, but not those behind its hull of competing phases."]}}